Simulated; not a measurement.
{"fragment": "cyclo[CH2CH2CH2CH2CH2CH]", "formula": "C6H11", "face": "Ru(10-15)", "about": "Part of a network of reactions for the thermal atomic layer deposition of Ru on itself. The slab was cut from the crystal at rev-vdW-DF2's lattice (a = 2.711, c = 4.276 Å), and is 7.2 Å thick, with its lowest 50% of atoms held. It has narrow (0001) terraces, between steps of both close-packed sorts. In rev-vdW-DF2's tests of this slab with Cl, CO and an adatom, a finer k-mesh than the energies' moved an energy of adsorption by up to 0.01 eV (0.6%), a wider cell (where the site was the same) by 0.01 eV (0.6%), and more held layers by 0.13 eV (7.0%), where the percentages are of those energies' mean size.", "method": "Plane-wave PAW DFT. rev-vdW-DF2 made the structures and vibrations, from starts that learned potentials proposed, and r²SCAN+rVV10, optB88-vdW and RPBE are single points on those structures. optB88-vdW is close kin to rev-vdW-DF2, so their agreement shows little, and RPBE has no dispersion, so it binds large fragments too weakly. A star marks what is adsorbed. Each fragment is alone in its cell on a clean face, where a film that grows is crowded and rough. Energies are electronic, with no zero-point energy unless they say so. The slab is Ru80, with its lowest 40 atoms held, in a cell of 1.35 nm² by 25 Å, with a dipole correction. Its k-mesh is 2×2 shifted for structures and 3×3 for energies, which are extrapolated from a Gaussian smearing of 0.2 eV. Each energy had a search for lower electronic states. rev-vdW-DF2's also tested for a magnet, and the other methods have spin only where it found one. Free molecules and solids were relaxed in rev-vdW-DF2 too, in cells and meshes of their own, and each method has one cutoff for them and the slab. Atoms count as bonded within 1.22 times the sum of their covalent radii plus 0.1 Å, and hollows of different stacking aren't told apart. Wavenumbers are with the slab held still, so by the reduced mass the stretch of a bond to one of its atoms is too low, by up to about half where that atom is much the lighter.", "search": "The learned potential PET-MAD relaxed 112 starts, which were made by docking it at random sites. It then tried 96 changes to the lowest. Another learned potential relaxed 144 more starts. DFT relaxed 5 of the proposed structures.", "known_errors": ["Against 9 binding energies of H, O and small molecules on Ru, Rh and Ir, derived from measurements, the mean absolute error was 0.33 eV (29% of the mean size) in rev-vdW-DF2, 0.49 (43%) in r²SCAN+rVV10, 0.33 (29%) in optB88-vdW and 0.29 (25%) in RPBE. In rev-vdW-DF2, all of them were too strong. RPBE's error is mostly that of NH₃ and two alkanes, which it binds too weakly or not at all. In rev-vdW-DF2, 7 differences between them of over 0.2 eV (0.61 on average) were 25% off, and 100% had the right sign. So rev-vdW-DF2 missed our pass mark (0.2 eV and 25%, with differences under 50% off and 85% right in sign). Trends between faces are barely tested. No measured case had a halogen, a precursor or a large ligand, or was on Mo or a compound.", "A random 75 early fragments were searched again, about three times as hard and from another seed. In rev-vdW-DF2 that found a state over 0.1 eV lower (3% of a mean formation energy) in 6 of them, by at most 0.8 eV. The larger ones among them had had about 50 to 65 starts on PET-MAD, where later ones have 112."], "first_starts_that_became_something_else_on_PET-MAD": {"cyclo[CH2CH2CH2CH2CHCH]* + H*": 1}, "formation_energy_eV": {"reaction": "6 CH4(g) → cyclo[CH2CH2CH2CH2CH2CH]* + 6.5 H2(g)", "rev-vdW-DF2": 3.28, "r²SCAN+rVV10": 3.6, "optB88-vdW": 3.33, "RPBE": 5.49, "range": "2.21 eV, 56% of their mean size (0.32 eV without RPBE)", "signs": "agree"}, "in_rev-vdW-DF2": {"bonded": "C to 2 Ru; H to 1 Ru (×2); C to 1 Ru", "bonds_to_the_slab_Å": {"C1–Ru(s)": [2.14, 2.44], "H2–Ru(s)": [1.98], "C15–Ru(s)": [2.38], "H16–Ru(s)": [1.86]}, "own_bonds_Å": {"C1–H2": 1.15, "C1–C3": 1.52, "C3–C6": 1.54, "C6–C9": 1.54, "C9–C12": 1.52, "C1–C15": 1.51, "C12–C15": 1.53, "C15–H16": 1.21}, "bader_charge_e": -0.17, "bader_charges_e": {"C1": -0.21, "C3": 0.05, "C6": 0.03, "C9": 0.03, "C12": 0.06, "C15": -0.04}, "work_function_eV": {"clean": 4.87, "with_it": 4.19}, "d_band_centre_of_the_bonded_atoms_when_clean_eV": -1.32, "largest_move_of_a_slab_atom_Å": 0.1, "wavenumbers_cm-1": "55 57 87 126 138 230 235 328 398 456 478 592 727 760 789 841 855 903 953 1003 1020 1034 1071 1104 1123 1145 1192 1207 1214 1238 1260 1300 1302 1319 1328 1377 1409 1414 1436 1556 1920 2367 2615 2845 2871 2923 2931 2958 2972 2975 2983", "poses_and_their_eV_above_it_on_the_structures_mesh": [["C to 2 Ru; H to 1 Ru (×2); C to 1 Ru", 0.0], ["C to 2 Ru; H to 1 Ru (×2); C to 1 Ru", 0.02], ["C to 2 Ru; H to 1 Ru", 0.02], ["C to 1 Ru", 0.06], ["C to 2 Ru; H to 1 Ru (×2); C to 1 Ru", 0.12]], "structure_Å": "C1 0.00 0.00 1.66; H2 0.20 1.13 1.79; C3 -1.37 -0.30 2.26; H4 -2.15 0.20 1.67; H5 -1.40 0.16 3.27; C6 -1.68 -1.80 2.38; H7 -2.10 -2.15 1.42; H8 -2.48 -1.93 3.13; C9 -0.46 -2.66 2.74; H10 -0.10 -3.19 1.81; H11 -0.73 -3.47 3.44; C12 0.71 -1.84 3.28; H13 0.41 -1.31 4.21; H14 1.56 -2.48 3.54; C15 1.14 -0.79 2.26; H16 1.74 -1.44 1.44; H17 1.97 -0.15 2.60; Ru(s) 0.72 -1.03 -0.07; Ru(s) 0.38 1.61 -0.13"}, "run_times": ["a search for a fragment's poses with the learned potential PET-MAD (97 atoms): 632 s on 16 vCPUs (AMD EPYC).", "relaxations with a learned potential, and not DFT (97 atoms): 28 s on one shared H100.", "rev-vdW-DF2 relaxation of a slab, 6 runs (80 to 97 atoms): 45 to 449 s each on 16 vCPUs (AMD EPYC).", "rev-vdW-DF2 single point on a slab, with a search for lower electronic states, 3 runs (80 to 97 atoms): 31 to 438 s each on 16 vCPUs (AMD EPYC).", "r²SCAN+rVV10 single point on a slab, with a search for lower electronic states, 2 runs (80 to 97 atoms): 170 to 498 s each on 16 vCPUs (AMD EPYC, Intel Xeon).", "optB88-vdW single point on a slab, with a search for lower electronic states, 2 runs (80 to 97 atoms): 45 to 113 s each on 16 vCPUs (AMD EPYC, Intel Xeon).", "RPBE single point on a slab, with a search for lower electronic states, 2 runs (80 to 97 atoms): 39 to 162 s each on 16 vCPUs (AMD EPYC, Intel Xeon).", "rev-vdW-DF2 force constants of an adsorbate by finite differences in the DFT code, 3 runs (97 atoms): 948 to 1,669 s each on 16 vCPUs (AMD EPYC, Intel Xeon)."]}